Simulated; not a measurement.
{"formula": "C15H10N4", "space_group": "P-1", "property": "electric field gradients and quadrupole couplings", "method": {"name": "r²SCAN+rVV10", "program": "dft", "known_error": "In our tests on 74 crystals, 83 quadrupole couplings of various elements lay typically 10% from the measured ones, and within 25% four times in five, though small ones can be far off."}, "notes": ["The gradients are for atoms at rest. Vzz is the tensor's principal value of largest size. A coupling is the size of eQVzz/h, for the isotope's tabulated quadrupole moment Q (Stone, IAEA, INDC(NDS)-0833, 2021). A site's number counts its element's sites in the structure's order.", "Our tests had no ²H, and no ¹⁴N in a molecule. Where water or a CH₃, NH₃ or NH₄ group turns, a measured coupling is an average, and can be far smaller."], "caution": "Some of these results are doubtful; see the notes after them.", "structure": {"cell": {"a": 6.847, "b": 6.924, "c": 13.984, "alpha": 81.61, "beta": 90.38, "gamma": 71.29}, "sites": [["C", "2i", -0.0217, 0.2743, 0.0976], ["C", "2i", 0.0562, 0.1993, 0.7611], ["C", "2i", 0.0568, 0.7366, 0.9871], ["C", "2i", 0.0284, 0.2814, 0.1917], ["C", "2i", 0.0821, 0.2118, 0.8568], ["C", "2i", 0.0872, 0.7523, 0.0828], ["C", "2i", 0.0013, 0.7853, 0.4391], ["C", "2i", 0.1292, 0.6914, 0.7405], ["C", "2i", 0.142, 0.7773, 0.2805], ["C", "2i", 0.2284, 0.2619, 0.2261], ["C", "2i", 0.269, 0.2758, 0.3231], ["C", "2i", 0.284, 0.7342, 0.1232], ["C", "2i", 0.3107, 0.7462, 0.2189], ["C", "2i", 0.3882, 0.2279, 0.1614], ["C", "2i", 0.3736, 0.7477, 0.4188], ["H", "2i", 0.129, 0.0715, 0.578], ["H", "2i", -0.0539, 0.6554, 0.4336], ["H", "2i", 0.1888, 0.1693, 0.7171], ["H", "2i", 0.058, 0.7712, 0.5133], ["H", "2i", 0.2339, 0.1911, 0.8881], ["H", "2i", 0.4128, 0.7089, 0.0767], ["H", "2i", 0.3615, 0.7603, 0.4951], ["H", "2i", 0.4633, 0.7267, 0.2485], ["H", "2i", 0.5231, 0.4061, 0.5885], ["H", "2i", 0.4403, 0.863, 0.3854], ["N", "2i", 0.1687, 0.7837, 0.3753], ["N", "2i", 0.2534, 0.6718, 0.6837], ["N", "2i", 0.297, 0.2867, 0.4038], ["N", "2i", 0.4876, 0.8019, 0.8956]], "relaxed_in": "r²SCAN+rVV10", "starting_structure": "a measured one from the Crystallography Open Database"}, "values": {"sites": {"C1": {"Vzz_1e21_V_per_m2": -1.38, "asymmetry": 0.19}, "C2": {"Vzz_1e21_V_per_m2": 1.89, "asymmetry": 0.58}, "C3": {"Vzz_1e21_V_per_m2": -3.09, "asymmetry": 0.45}, "C4": {"Vzz_1e21_V_per_m2": -1.36, "asymmetry": 0.38}, "C5": {"Vzz_1e21_V_per_m2": 3.41, "asymmetry": 0.25}, "C6": {"Vzz_1e21_V_per_m2": -1.35, "asymmetry": 0.92}, "C7": {"Vzz_1e21_V_per_m2": 3.31, "asymmetry": 0.16}, "C8": {"Vzz_1e21_V_per_m2": -3.36, "asymmetry": 0.04}, "C9": {"Vzz_1e21_V_per_m2": 2.72, "asymmetry": 0.95}, "C10": {"Vzz_1e21_V_per_m2": -1.55, "asymmetry": 0.72}, "C11": {"Vzz_1e21_V_per_m2": -3.13, "asymmetry": 0.02}, "C12": {"Vzz_1e21_V_per_m2": 3.52, "asymmetry": 0.27}, "C13": {"Vzz_1e21_V_per_m2": 1.97, "asymmetry": 0.56}, "C14": {"Vzz_1e21_V_per_m2": -3.12, "asymmetry": 0.01}, "C15": {"Vzz_1e21_V_per_m2": 3.44, "asymmetry": 0.17}, "H1": {"Vzz_1e21_V_per_m2": 2.7, "asymmetry": 0.05, "isotope": "2H", "quadrupole_coupling_size_MHz": 0.187, "highest_NQR_line_MHz": 0.143}, "H2": {"Vzz_1e21_V_per_m2": 2.71, "asymmetry": 0.06, "isotope": "2H", "quadrupole_coupling_size_MHz": 0.187, "highest_NQR_line_MHz": 0.143}, "H3": {"Vzz_1e21_V_per_m2": 2.94, "asymmetry": 0.09, "isotope": "2H", "quadrupole_coupling_size_MHz": 0.203, "highest_NQR_line_MHz": 0.157}, "H4": {"Vzz_1e21_V_per_m2": 2.78, "asymmetry": 0.08, "isotope": "2H", "quadrupole_coupling_size_MHz": 0.192, "highest_NQR_line_MHz": 0.148}, "H5": {"Vzz_1e21_V_per_m2": 2.86, "asymmetry": 0.07, "isotope": "2H", "quadrupole_coupling_size_MHz": 0.197, "highest_NQR_line_MHz": 0.151}, "H6": {"Vzz_1e21_V_per_m2": 2.82, "asymmetry": 0.06, "isotope": "2H", "quadrupole_coupling_size_MHz": 0.195, "highest_NQR_line_MHz": 0.149}, "H7": {"Vzz_1e21_V_per_m2": 2.77, "asymmetry": 0.08, "isotope": "2H", "quadrupole_coupling_size_MHz": 0.192, "highest_NQR_line_MHz": 0.148}, "H8": {"Vzz_1e21_V_per_m2": 2.93, "asymmetry": 0.09, "isotope": "2H", "quadrupole_coupling_size_MHz": 0.203, "highest_NQR_line_MHz": 0.157}, "H9": {"Vzz_1e21_V_per_m2": 2.66, "asymmetry": 0.06, "isotope": "2H", "quadrupole_coupling_size_MHz": 0.184, "highest_NQR_line_MHz": 0.141}, "H10": {"Vzz_1e21_V_per_m2": 2.76, "asymmetry": 0.07, "isotope": "2H", "quadrupole_coupling_size_MHz": 0.191, "highest_NQR_line_MHz": 0.147}, "N1": {"Vzz_1e21_V_per_m2": -8.05, "asymmetry": 0.03, "Vzz_axis": "at 85° to its shortest bond (to C)", "isotope": "14N", "quadrupole_coupling_size_MHz": 3.98, "highest_NQR_line_MHz": 3.01}, "N2": {"Vzz_1e21_V_per_m2": -8.38, "asymmetry": 0.03, "Vzz_axis": "towards a neighbouring C", "isotope": "14N", "quadrupole_coupling_size_MHz": 4.14, "highest_NQR_line_MHz": 3.13}, "N3": {"Vzz_1e21_V_per_m2": -7.89, "asymmetry": 0.38, "Vzz_axis": "towards a neighbouring C", "isotope": "14N", "quadrupole_coupling_size_MHz": 3.9, "highest_NQR_line_MHz": 3.3}, "N4": {"Vzz_1e21_V_per_m2": -8.18, "asymmetry": 0.29, "Vzz_axis": "towards a neighbouring C", "isotope": "14N", "quadrupole_coupling_size_MHz": 4.04, "highest_NQR_line_MHz": 3.32}}}, "ground_state": {"method": "r²SCAN+rVV10", "program": "dft", "energy_above_hull_meV_per_atom": 367, "magnetic_order": "none"}, "notes_on_the_results": {"notes": ["By Löwdin's projections, N1's p orbital along the axis of Vzz holds 1.54 electrons, and the two across it 1.17 each on average; N2's p orbital along the axis of Vzz holds 1.49 electrons, and the two across it 1.09 each on average; N4's p orbital along the axis of Vzz holds 1.49 electrons, and the two across it 1.10 each on average. These counts move charge from anions to cations, so they compare only between sites with like neighbours, and to about 0.03 electron. In our tests such counts followed large changes of a gradient, but not always those of about 10%.", "Where the asymmetry is near 1, Vzz's sign and axis say little.", "The remaining notes are on the crystal's structure and ground state.", "The crystal's relaxation moved far from the starting structure.", "Its volume ends 7% smaller than in the measured structure from which it began. The calculation leaves out thermal and zero-point expansion.", "In our tests on crystals of molecules, so narrow a gap in r²SCAN+rVV10 was typically 25 to 40% narrower than HSE06's, which may itself be too narrow."]}, "run_times": {"this_property": ["r²SCAN+rVV10 single point with electric field gradients (58 atoms, 72 k-points): 32 s on 16 vCPUs (Intel Xeon).", "r²SCAN+rVV10 single point (58 atoms, 72 k-points): 56 s on 16 vCPUs (Intel Xeon).", "Together these used 23 vCPU-minutes."]}}